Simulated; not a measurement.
{"series": "A free film of non-polar orthorhombic (Pbcn) HfO2 with (001) faces, 6 layers of cations thick, at its crystal's own lattice, with n × (H2O taken up) on each face of the cell", "what_changes": "the number n", "about": "These values are gathered from the members' own records, and the series may have further members that aren't given here. A pair of members is compared in the methods that have both. The methods disagree on it if two put it in opposite orders, each by more than any stated margin, and it's otherwise too close to tell if one is within that margin. Signs are counted likewise. A percentage is null where the mean size is within the margin. Agreement between methods doesn't show that they're right.", "quantities": [{"quantity": "the mean surface energy of its two faces, against free H2O at 0 K, in J/m²", "methods_and_checks": ["Single points, in VASP unless another code is named, on r²SCAN+rVV10 structures that the learned potential PET-MAD searched, at 0 K with static nuclei. One-shot HSE06 is HSE06's energy and levels on r²SCAN+rVV10's orbitals, without self-consistency. r²SCAN+rVV10's adsorption energies of water, with no vibrations, against 10 heats measured on oxides' powders: 39% off on average (our mark is 25%), and 10 are too large in size; the changes between them are 59% off (mark 50%), and 26 of 33 go the right way. This missed our marks. r²SCAN+rVV10's adsorption energies of water and ammonia, with no vibrations, against 6 from thermal desorption off single faces of TiO2 and MgO: 24% off on average (our mark is 25%), and 5 are too large in size; the changes between them are 40% off (mark 50%), and 6 of 6 go the right way. This met our marks. r²SCAN+rVV10's surface energies with water, against 7 measured on powders: 62% off on average (our mark is 25%), and 0 are too large in size; the changes between them are 92% off (mark 50%), and 13 of 17 go the right way. This missed our marks. A search with twice the effort, from another seed, found a lower form, by over 0.02 J/m², in 3 of 34 films with an ending or moved ions that keep their phase. The largest gain was 0.09 J/m², or 8% of their mean surface energy. The records give the forms so found, but a film with no such start may have missed as much."], "members": [{"member": "n = 1", "r²SCAN+rVV10": 0.899, "r²SCAN": 0.753, "PBEsol": 0.664, "LDA": 0.651, "one-shot HSE06": 0.708, "HSE06": 0.703}, {"member": "n = 2", "r²SCAN+rVV10": -0.212, "r²SCAN": -0.248, "PBEsol": -0.318, "LDA": -0.612, "one-shot HSE06": -0.143, "HSE06": -0.148}], "agreement": {"margin": 0.02, "all methods": {"on_each_member's_sign": {"agree": 2, "disagree": 0}, "on_each_pair's_order": {"agree": 1, "disagree": 0}}, "r²SCAN against r²SCAN+rVV10": {"on_each_member's_sign": {"agree": 2, "disagree": 0}, "on_each_pair's_order": {"agree": 1, "disagree": 0}, "mean_difference": -0.091, "mean_absolute_difference_as_percent_of_the_mean_size": 16.4, "mean_absolute_difference_in_changes_between_members_as_percent_of_their_mean_size": 9.9}, "PBEsol against r²SCAN+rVV10": {"on_each_member's_sign": {"agree": 2, "disagree": 0}, "on_each_pair's_order": {"agree": 1, "disagree": 0}, "mean_difference": -0.17, "mean_absolute_difference_as_percent_of_the_mean_size": 30.7, "mean_absolute_difference_in_changes_between_members_as_percent_of_their_mean_size": 11.6}, "LDA against r²SCAN+rVV10": {"on_each_member's_sign": {"agree": 2, "disagree": 0}, "on_each_pair's_order": {"agree": 1, "disagree": 0}, "mean_difference": -0.324, "mean_absolute_difference_as_percent_of_the_mean_size": 58.3, "mean_absolute_difference_in_changes_between_members_as_percent_of_their_mean_size": 13.7}, "one-shot HSE06 against r²SCAN+rVV10": {"on_each_member's_sign": {"agree": 2, "disagree": 0}, "on_each_pair's_order": {"agree": 1, "disagree": 0}, "mean_difference": -0.061, "mean_absolute_difference_as_percent_of_the_mean_size": 23.4, "mean_absolute_difference_in_changes_between_members_as_percent_of_their_mean_size": 23.4}, "HSE06 against r²SCAN+rVV10": {"on_each_member's_sign": {"agree": 2, "disagree": 0}, "on_each_pair's_order": {"agree": 1, "disagree": 0}, "mean_difference": -0.066, "mean_absolute_difference_as_percent_of_the_mean_size": 23.4, "mean_absolute_difference_in_changes_between_members_as_percent_of_their_mean_size": 23.4}}}, {"quantity": "the film's energy over the compound's usual crystal, against free H2O at 0 K, in meV per cation", "methods_and_checks": ["Single points, in VASP unless another code is named, on r²SCAN+rVV10 structures that the learned potential PET-MAD searched, at 0 K with static nuclei. One-shot HSE06 is HSE06's energy and levels on r²SCAN+rVV10's orbitals, without self-consistency. r²SCAN+rVV10's adsorption energies of water, with no vibrations, against 10 heats measured on oxides' powders: 39% off on average (our mark is 25%), and 10 are too large in size; the changes between them are 59% off (mark 50%), and 26 of 33 go the right way. This missed our marks. r²SCAN+rVV10's adsorption energies of water and ammonia, with no vibrations, against 6 from thermal desorption off single faces of TiO2 and MgO: 24% off on average (our mark is 25%), and 5 are too large in size; the changes between them are 40% off (mark 50%), and 6 of 6 go the right way. This met our marks. r²SCAN+rVV10's surface energies with water, against 7 measured on powders: 62% off on average (our mark is 25%), and 0 are too large in size; the changes between them are 92% off (mark 50%), and 13 of 17 go the right way. This missed our marks. A search with twice the effort, from another seed, found a lower form, by over 0.02 J/m², in 3 of 34 films with an ending or moved ions that keep their phase. The largest gain was 0.09 J/m², or 8% of their mean surface energy. The records give the forms so found, but a film with no such start may have missed as much."], "members": [{"member": "n = 1", "r²SCAN+rVV10": 381.9, "r²SCAN": 311.7, "PBEsol": 326.3, "LDA": 374.3, "one-shot HSE06": 271.4, "HSE06": 270.0}, {"member": "n = 2", "r²SCAN+rVV10": 58.6, "r²SCAN": 20.6, "PBEsol": 40.6, "LDA": 6.7, "one-shot HSE06": 23.9, "HSE06": 22.4}], "agreement": {"margin": 3.0, "all methods": {"on_each_member's_sign": {"agree": 2, "disagree": 0}, "on_each_pair's_order": {"agree": 1, "disagree": 0}}, "r²SCAN against r²SCAN+rVV10": {"on_each_member's_sign": {"agree": 2, "disagree": 0}, "on_each_pair's_order": {"agree": 1, "disagree": 0}, "mean_difference": -54.1, "mean_absolute_difference_as_percent_of_the_mean_size": 24.6, "mean_absolute_difference_in_changes_between_members_as_percent_of_their_mean_size": 10.0}, "PBEsol against r²SCAN+rVV10": {"on_each_member's_sign": {"agree": 2, "disagree": 0}, "on_each_pair's_order": {"agree": 1, "disagree": 0}, "mean_difference": -36.8, "mean_absolute_difference_as_percent_of_the_mean_size": 16.7, "mean_absolute_difference_in_changes_between_members_as_percent_of_their_mean_size": 11.6}, "LDA against r²SCAN+rVV10": {"on_each_member's_sign": {"agree": 2, "disagree": 0}, "on_each_pair's_order": {"agree": 1, "disagree": 0}, "mean_difference": -29.7, "mean_absolute_difference_as_percent_of_the_mean_size": 13.5, "mean_absolute_difference_in_changes_between_members_as_percent_of_their_mean_size": 13.7}, "one-shot HSE06 against r²SCAN+rVV10": {"on_each_member's_sign": {"agree": 2, "disagree": 0}, "on_each_pair's_order": {"agree": 1, "disagree": 0}, "mean_difference": -72.6, "mean_absolute_difference_as_percent_of_the_mean_size": 33.0, "mean_absolute_difference_in_changes_between_members_as_percent_of_their_mean_size": 23.4}, "HSE06 against r²SCAN+rVV10": {"on_each_member's_sign": {"agree": 2, "disagree": 0}, "on_each_pair's_order": {"agree": 1, "disagree": 0}, "mean_difference": -74.0, "mean_absolute_difference_as_percent_of_the_mean_size": 33.6, "mean_absolute_difference_in_changes_between_members_as_percent_of_their_mean_size": 23.4}}}, {"quantity": "the film's gap, in eV", "methods_and_checks": ["Single points, in VASP unless another code is named, on r²SCAN+rVV10 structures that the learned potential PET-MAD searched, at 0 K with static nuclei. One-shot HSE06 is HSE06's energy and levels on r²SCAN+rVV10's orbitals, without self-consistency. The crystals' ionisation energies in HSE06, one-shot or self-consistent, against 9 from photoemission on oxides and GaN: 7% off on average (our mark is 10%), and 3 are too large in size; the changes between them are 71% off (mark 50%), and 24 of 27 go the right way. This missed our marks. A search with twice the effort, from another seed, found a lower form, by over 0.02 J/m², in 3 of 34 films with an ending or moved ions that keep their phase. The largest gain was 0.09 J/m², or 8% of their mean surface energy. The records give the forms so found, but a film with no such start may have missed as much. With hydrogen on the faces, the levels depend on which of several nearly tied arrangements is lowest. In 33 of our first 94 watered films with several forms, those within 0.1 eV of each other differed by over 0.5 eV in the vacuum's step, and by up to 1.9 eV, or 30% of an ionisation energy. One-shot gaps are wider than self-consistent ones by 10% in TiO2, 32% in CeO2, and within 5% of them in our other compounds that had both."], "members": [{"member": "n = 1", "r²SCAN+rVV10": 4.88, "one-shot HSE06": 6.08, "HSE06": 5.97}, {"member": "n = 2", "r²SCAN+rVV10": 5.29, "one-shot HSE06": 6.54, "HSE06": 6.43}], "agreement": {"margin": 0.05, "all methods": {"on_each_member's_sign": {"agree": 2, "disagree": 0}, "on_each_pair's_order": {"agree": 1, "disagree": 0}}, "one-shot HSE06 against r²SCAN+rVV10": {"on_each_member's_sign": {"agree": 2, "disagree": 0}, "on_each_pair's_order": {"agree": 1, "disagree": 0}, "mean_difference": 1.23, "mean_absolute_difference_as_percent_of_the_mean_size": 24.1, "mean_absolute_difference_in_changes_between_members_as_percent_of_their_mean_size": 12.2}, "HSE06 against r²SCAN+rVV10": {"on_each_member's_sign": {"agree": 2, "disagree": 0}, "on_each_pair's_order": {"agree": 1, "disagree": 0}, "mean_difference": 1.11, "mean_absolute_difference_as_percent_of_the_mean_size": 21.9, "mean_absolute_difference_in_changes_between_members_as_percent_of_their_mean_size": 12.2}}}, {"quantity": "the crystal's ionisation energy through the film's faces, as their mean, in eV", "methods_and_checks": ["Single points, in VASP unless another code is named, on r²SCAN+rVV10 structures that the learned potential PET-MAD searched, at 0 K with static nuclei. One-shot HSE06 is HSE06's energy and levels on r²SCAN+rVV10's orbitals, without self-consistency. The crystals' ionisation energies in HSE06, one-shot or self-consistent, against 9 from photoemission on oxides and GaN: 7% off on average (our mark is 10%), and 3 are too large in size; the changes between them are 71% off (mark 50%), and 24 of 27 go the right way. This missed our marks. A search with twice the effort, from another seed, found a lower form, by over 0.02 J/m², in 3 of 34 films with an ending or moved ions that keep their phase. The largest gain was 0.09 J/m², or 8% of their mean surface energy. The records give the forms so found, but a film with no such start may have missed as much. With hydrogen on the faces, the levels depend on which of several nearly tied arrangements is lowest. In 33 of our first 94 watered films with several forms, those within 0.1 eV of each other differed by over 0.5 eV in the vacuum's step, and by up to 1.9 eV, or 30% of an ionisation energy. One-shot gaps are wider than self-consistent ones by 10% in TiO2, 32% in CeO2, and within 5% of them in our other compounds that had both."], "members": [{"member": "n = 1", "r²SCAN+rVV10": 6.75, "one-shot HSE06": 7.5, "HSE06": 7.52}, {"member": "n = 2", "r²SCAN+rVV10": 7.11, "one-shot HSE06": 7.86, "HSE06": 7.89}], "agreement": {"margin": 0.05, "all methods": {"on_each_member's_sign": {"agree": 2, "disagree": 0}, "on_each_pair's_order": {"agree": 1, "disagree": 0}}, "one-shot HSE06 against r²SCAN+rVV10": {"on_each_member's_sign": {"agree": 2, "disagree": 0}, "on_each_pair's_order": {"agree": 1, "disagree": 0}, "mean_difference": 0.75, "mean_absolute_difference_as_percent_of_the_mean_size": 10.8, "mean_absolute_difference_in_changes_between_members_as_percent_of_their_mean_size": 0.0}, "HSE06 against r²SCAN+rVV10": {"on_each_member's_sign": {"agree": 2, "disagree": 0}, "on_each_pair's_order": {"agree": 1, "disagree": 0}, "mean_difference": 0.775, "mean_absolute_difference_as_percent_of_the_mean_size": 11.2, "mean_absolute_difference_in_changes_between_members_as_percent_of_their_mean_size": 2.8}}}, {"quantity": "the energy of the change from the bare film, against free H2O at 0 K, in eV for each (H2O taken up)", "methods_and_checks": ["Single points, in VASP unless another code is named, on r²SCAN+rVV10 structures that the learned potential PET-MAD searched, at 0 K with static nuclei. One-shot HSE06 is HSE06's energy and levels on r²SCAN+rVV10's orbitals, without self-consistency. r²SCAN+rVV10's adsorption energies of water, with no vibrations, against 10 heats measured on oxides' powders: 39% off on average (our mark is 25%), and 10 are too large in size; the changes between them are 59% off (mark 50%), and 26 of 33 go the right way. This missed our marks. r²SCAN+rVV10's adsorption energies of water and ammonia, with no vibrations, against 6 from thermal desorption off single faces of TiO2 and MgO: 24% off on average (our mark is 25%), and 5 are too large in size; the changes between them are 40% off (mark 50%), and 6 of 6 go the right way. This met our marks. r²SCAN+rVV10's surface energies with water, against 7 measured on powders: 62% off on average (our mark is 25%), and 0 are too large in size; the changes between them are 92% off (mark 50%), and 13 of 17 go the right way. This missed our marks. A search with twice the effort, from another seed, found a lower form, by over 0.02 J/m², in 3 of 34 films with an ending or moved ions that keep their phase. The largest gain was 0.09 J/m², or 8% of their mean surface energy. The records give the forms so found, but a film with no such start may have missed as much."], "members": [{"member": "n = 1", "r²SCAN+rVV10": -1.957, "r²SCAN": -1.821, "PBEsol": -1.751, "LDA": -2.125, "one-shot HSE06": -1.646, "HSE06": -1.646}, {"member": "n = 2", "r²SCAN+rVV10": -1.949, "r²SCAN": -1.784, "PBEsol": -1.732, "LDA": -2.165, "one-shot HSE06": -1.565, "HSE06": -1.566}], "agreement": {"margin": 0.03, "all methods": {"on_each_member's_sign": {"agree": 2, "disagree": 0}, "on_each_pair's_order": {"agree": 0, "disagree": 1}}, "r²SCAN against r²SCAN+rVV10": {"on_each_member's_sign": {"agree": 2, "disagree": 0}, "on_each_pair's_order": {"agree": 0, "disagree": 0, "too_close_to_tell": 1}, "mean_difference": 0.151, "mean_absolute_difference_as_percent_of_the_mean_size": 7.7, "mean_absolute_difference_in_changes_between_members_as_percent_of_their_mean_size": null}, "PBEsol against r²SCAN+rVV10": {"on_each_member's_sign": {"agree": 2, "disagree": 0}, "on_each_pair's_order": {"agree": 0, "disagree": 0, "too_close_to_tell": 1}, "mean_difference": 0.212, "mean_absolute_difference_as_percent_of_the_mean_size": 10.8, "mean_absolute_difference_in_changes_between_members_as_percent_of_their_mean_size": null}, "LDA against r²SCAN+rVV10": {"on_each_member's_sign": {"agree": 2, "disagree": 0}, "on_each_pair's_order": {"agree": 0, "disagree": 0, "too_close_to_tell": 1}, "mean_difference": -0.192, "mean_absolute_difference_as_percent_of_the_mean_size": 9.8, "mean_absolute_difference_in_changes_between_members_as_percent_of_their_mean_size": null}, "one-shot HSE06 against r²SCAN+rVV10": {"on_each_member's_sign": {"agree": 2, "disagree": 0}, "on_each_pair's_order": {"agree": 0, "disagree": 0, "too_close_to_tell": 1}, "mean_difference": 0.348, "mean_absolute_difference_as_percent_of_the_mean_size": 17.8, "mean_absolute_difference_in_changes_between_members_as_percent_of_their_mean_size": null}, "HSE06 against r²SCAN+rVV10": {"on_each_member's_sign": {"agree": 2, "disagree": 0}, "on_each_pair's_order": {"agree": 0, "disagree": 0, "too_close_to_tell": 1}, "mean_difference": 0.347, "mean_absolute_difference_as_percent_of_the_mean_size": 17.8, "mean_absolute_difference_in_changes_between_members_as_percent_of_their_mean_size": null}}}, {"quantity": "the mean surface stress, in N/m", "methods_and_checks": ["Single points, in VASP unless another code is named, on r²SCAN+rVV10 structures that the learned potential PET-MAD searched, at 0 K with static nuclei. One-shot HSE06 is HSE06's energy and levels on r²SCAN+rVV10's orbitals, without self-consistency. It hasn't been checked against measurements. A search with twice the effort, from another seed, found a lower form, by over 0.02 J/m², in 3 of 34 films with an ending or moved ions that keep their phase. The largest gain was 0.09 J/m², or 8% of their mean surface energy. The records give the forms so found, but a film with no such start may have missed as much."], "members": [{"member": "n = 1", "r²SCAN+rVV10": 0.11}, {"member": "n = 2", "r²SCAN+rVV10": -0.03}]}]}